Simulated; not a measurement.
{"compound": "Hf(C9H27Si4)(NMe2)3", "formula": "C15H45HfN3Si4", "g_per_mol": 558.4, "ligands_with_charges_guessed_from_their_bond_lengths": {"C9H27Si4": "C[Si](C)(C)[Si-]([Si](C)(C)C)[Si](C)(C)C, bound by 1 Si", "NMe2": "C[N-]C, bound by 1 N"}, "crystal": "The start is a measured structure (Cai et al., 2007, doi:10.1021/ic7010293; COD 4339766). As it's used here, it's in R3c and is made of molecules, with 2 C15H45HfN3Si4 in a primitive cell.", "method": "Plane-wave PAW DFT in VASP 6.6.1, at 520 eV, without spin–orbit coupling. rev-vdW-DF2 relaxed the crystal, with its cell and in its starting symmetry unless a mode at Γ proved clearly unstable, and the free molecule. r²SCAN-D4, r²SCAN+rVV10 and, in all but the dearest crystals, PBE0-D4 are single points on those structures. The compound is taken to stay this crystal and to evaporate whole: melting, other crystal forms, the loss of a ligand and decomposition weren't calculated, so a value doesn't show that it can be sublimed. Each molecule is in a cube that keeps it over 9 Å from its images, with a dipole correction. The crystal's k-mesh is 2×2×2 for its energies, in a primitive cell of 10.9×10.9×10.9 Å, and repeats over at least 10.5 Å for its relaxation. PBE0's exact exchange is cut off at 7 Å in both phases. No larger or smaller molecule was tried in the vapour. Every method shares rev-vdW-DF2's harmonic vibrations. The crystal has no thermal expansion or disorder, which overstates the entropy of sublimation and the pressure. The gas is ideal, with one conformer and any mirror image. Above its melting point the real pressure is the liquid's, which is lower. The vibrations come from finite differences, of 0.015 Å in the gas and 0.015 Å in the crystal, in a cell of 136 atoms at one k-point, with Phonopy and no dipole–dipole correction. Imaginary modes count as real, and none as under 8 cm⁻¹. By our own approximation, each group that can turn has a weak further spring, so that its entropy tends to a free rotor's and doesn't grow without limit.", "known_errors": ["In a check against measurements, rev-vdW-DF2 met our marks for enthalpies and temperatures, but missed our mark for changes between like compounds. They're mostly halides, carbonyls, cyclopentadienyls and β-diketonates, with no amide or alkoxide. Some vibrations, single points and gases' shapes were redone after its first scores.", "On 69 measured crystals the enthalpy's mean error was 13% in rev-vdW-DF2, 13% in r²SCAN-D4, 19% in r²SCAN+rVV10 and 11% in PBE0-D4, with biases of +8%, +3%, +17% and +3%. Part of that is the measurements', as two of one compound differ by 13% on average, in the 39 that have several. In rev-vdW-DF2 the change between 92 like pairs was off by 14 kJ/mol (81% of its mean size), with the right sign in 40 of the 53 changes of 10 kJ/mol or more.", "On 29, the kelvins at which a measured pressure is reached were off by 8%, 12%, 8% and 12%, in that order of methods, and the pressures by a mean 1.0, 1.6, 1.0 and 1.7 powers of ten. For the 16 metal-organics, hypothetical packings included, log10 of the calculated pressure over the measured one averaged +1.2, +1.9, +0.1 and +2.4, and 9 M(acac)3's entropies of sublimation were 12 to 20% too high, which r²SCAN+rVV10's high enthalpies offset.", "Hypothetical packings were off by 24% in 25 enthalpies and 15% in 6 temperatures, in rev-vdW-DF2. The worst temperature, ZrBr4's, was off by -44%.", "A second DFT program, our DFT code, repeated 44 early crystals' static energies on the same structures. It differed by a mean 1.5% in r²SCAN+rVV10, but was always lower in rev-vdW-DF2: by 4 to 7% for compounds with carbon, and by up to 18% for halides.", "In small crystals, 680 eV (six tested) or finer grids (five) moved the static energies by 0.6% at most. Another 3 Å on the least vacuum and the mesh's least repeat (eleven) moved them by up to 0.3%, or 2% in SbI3. A larger cell for the vibrations moved six crystals' entropies by up to 1.6%, and their lowest optical modes by up to 7%, but in 39 whose first cell had forces of over 0.04 eV/Å it moved the entropy by up to 6%, and in 17 of those a low mode by 10 to 58%. ", "For a random 30 early molecules of over 35 atoms, a longer search of the gas's shapes, from another seed, gained at most 0.6 kJ/mol (0.3% of the static energy). "], "spin": {"net_unpaired_electrons": "0", "about": "No other spin of the crystal's own molecule was calculated."}, "sublimation": [{"change": "Hf(C9H27Si4)(NMe2)3, crystal → Hf(C9H27Si4)(NMe2)3, gas", "static_energy_kJ_per_mol": {"rev-vdW-DF2": 139.4, "r²SCAN-D4": 120.7, "r²SCAN+rVV10": 140.9, "PBE0-D4": 113.7, "range": "27.2 kJ/mol, 21% of their mean size"}, "enthalpy_at_298_K_kJ_per_mol": {"rev-vdW-DF2": 136.2, "r²SCAN-D4": 117.5, "r²SCAN+rVV10": 137.7, "PBE0-D4": 110.6, "range": "27.1 kJ/mol, 22% of their mean size"}, "entropy_at_298_K_and_1_bar_J_per_mol_K": 244, "zero_point_change_kJ_per_mol": -3.1}], "vapour_pressure_over_the_crystal": {"°C": [25, 125, 175, 225], "log10_Pa": {"r²SCAN-D4": [-2.8, 2.3, 4.0, 5.4], "r²SCAN+rVV10": [-6.4, -0.3, 1.7, 3.2], "PBE0-D4": [-1.6, 3.2, 4.8]}, "K_at_which_it_is_133_Pa_(1_Torr)": {"rev-vdW-DF2": 457, "r²SCAN-D4": 393, "r²SCAN+rVV10": 462, "PBE0-D4": 370, "range": "92 K, 22% of their mean size"}}, "parts_of_the_first_static_energy_kJ_per_mol": {"parting_the_rigid_molecules_in_rev-vdW-DF2": 144.5, "their_relaxing_in_the_gas_in_rev-vdW-DF2": -5.1, "the_D4_term_of_r²SCAN-D4": 83.5, "the_D4_term_of_PBE0-D4": 132.0}, "in_rev-vdW-DF2": {"mean_bonds_Å": {"measured": {"Hf–N": 2.017, "Hf–Si": 2.744}, "relaxed_crystal": {"Hf–N": 2.017, "Hf–Si": 2.735}, "gas": {"Hf–N": 2.017, "Hf–Si": 2.742}}, "crystal": {"density_g_per_cm3": 1.418, "short_contacts_between_molecules_Å": {"H···H": 2.11, "C···H": 3.02, "C···C": 3.75}, "lowest_optical_modes_at_Γ_cm-1": "21 30 30 34 35 39 39 41 41 47 49 49", "space_group": "R3c", "hall_symbol": "R 3 -2\"c", "cell_Å_and_degrees": [15.376, 15.376, 19.159, 90.0, 90.0, 120.0], "fractional_sites": "Hf 0.3333 0.6667 0.9096; Si 0.4922 0.7758 0.1004; Si 0.3333 0.6667 0.0523; N 0.4309 0.8091 0.8806; C 0.1949 0.1963 0.1806; C 0.5541 0.9021 0.0546; C 0.4870 0.8016 0.1967; C 0.5770 0.7202 0.0893; C 0.3879 0.8728 0.8955; H 0.1903 0.2273 0.1293; H 0.2494 0.2604 0.2130; H 0.5592 0.8130 0.8382; H 0.6287 0.9529 0.0775; H 0.5083 0.9386 0.0596; H 0.5642 0.8938 0.9985; H 0.4474 0.7321 0.2276; H 0.4475 0.8443 0.2044; H 0.5635 0.8473 0.2182; H 0.6551 0.7755 0.1033; H 0.5774 0.6970 0.0349; H 0.5531 0.6536 0.1228; H 0.1044 0.2704 0.2629; H 0.3154 0.8299 0.9236; H 0.0394 0.2363 0.1808"}, "gas": {"Hf(C9H27Si4)(NMe2)3": {"search": "The learned potential OrbMol-v2 relaxed 40 shaken starts, with any groups turned, and no other isomer tried. DFT relaxed the shape that it has in the crystal's start, and the potential's lowest. They ended within 0.3 kJ/mol.", "ligand_atoms_at_bonding_distance": "Hf has 3 N and 1 Si", "dipole_D": 3.39, "symmetry_within_0.3_Å": {"symmetry_number": 3, "is_chiral": true}, "lowest_modes_cm-1": "22 45 45 56 56 60 63 63 70 70 72 74", "structure_Å": "Hf 0.183 -1.456 0.026; Si 0.961 2.364 1.739; Si 0.639 2.255 -2.010; Si -2.422 1.909 0.153; Si -0.159 1.264 -0.023; N 2.115 -1.819 0.482; N -0.283 -2.162 -1.805; N -1.054 -2.200 1.435; C 2.804 -2.453 1.588; C 0.451 -2.830 -2.861; C -2.201 -3.086 1.425; C 2.691 1.628 1.974; C 1.173 4.223 1.439; C 0.035 2.173 3.383; C 0.142 1.208 -3.508; C -0.037 4.003 -2.292; C 2.531 2.390 -2.012; C -3.299 0.864 1.468; C -2.641 3.728 0.637; C -3.349 1.659 -1.483; C 3.025 -1.346 -0.554; C -1.690 -1.968 -2.130; C -0.696 -1.754 2.776; H 3.392 -3.329 1.248; H 3.511 -1.755 2.081; H 2.084 -2.803 2.342; H 0.027 -3.831 -3.078; H 0.421 -2.251 -3.807; H 1.504 -2.965 -2.575; H -2.015 -3.995 2.031; H -3.101 -2.592 1.845; H -2.433 -3.407 0.399; H 3.225 2.137 2.794; H 3.297 1.733 1.059; H 2.635 0.554 2.214; H 0.204 4.726 1.298; H 1.788 4.423 0.547; H 1.675 4.690 2.304; H 0.596 2.672 4.192; H -0.094 1.117 3.666; H -0.967 2.631 3.340; H 0.509 1.664 -4.444; H -0.953 1.114 -3.585; H 0.559 0.190 -3.435; H 0.217 4.677 -1.460; H -1.133 4.002 -2.400; H 0.390 4.428 -3.217; H 2.876 2.829 -2.964; H 3.016 1.408 -1.901; H 2.893 3.035 -1.196; H -4.359 1.160 1.560; H -2.827 0.987 2.456; H -3.262 -0.207 1.212; H -2.159 4.403 -0.087; H -2.212 3.939 1.629; H -3.714 3.982 0.676; H -4.409 1.941 -1.362; H -3.317 0.612 -1.821; H -2.927 2.282 -2.288; H 3.733 -0.588 -0.165; H 2.462 -0.865 -1.379; H 3.616 -2.175 -0.994; H -1.821 -1.339 -3.032; H -2.216 -1.453 -1.301; H -2.210 -2.932 -2.304; H -1.519 -1.188 3.254; H 0.181 -1.078 2.742; H -0.435 -2.605 3.438"}}}, "run_times": ["r²SCAN single point on a molecule, to choose its spin, in VASP (68 atoms): 37 s on 32 vCPUs (AMD EPYC).", "rev-vdW-DF2 relaxation of a crystal and its cell in VASP (136 atoms): 361 s on 16 vCPUs (AMD EPYC).", "rev-vdW-DF2 force constants of a crystal by finite differences in VASP (136 atoms): 4,626 s on 16 vCPUs (AMD EPYC).", "phonons and free energies from the force constants, in Phonopy (136 atoms): 5 s on 4 vCPUs (Intel Xeon).", "single points on a crystal, up to r²SCAN+rVV10, in VASP (136 atoms): 444 s on 16 vCPUs (AMD EPYC).", "single points on a crystal, up to PBE0, in VASP (136 atoms): 3,633 s on 16 vCPUs (AMD EPYC).", "rev-vdW-DF2 single point on a molecule in its crystal's shape, in VASP (68 atoms): 167 s on 32 vCPUs (AMD EPYC).", "a search of a molecule's shapes, with the learned potential OrbMol-v2 (68 atoms): 307 s on 8 vCPUs (AMD EPYC).", "rev-vdW-DF2 relaxation of a molecule in VASP, 2 runs (68 atoms): 424 to 783 s each on 32 vCPUs (AMD EPYC).", "rev-vdW-DF2 force constants of a molecule by finite differences in VASP, 6 runs (68 atoms): 1,026 to 1,396 s each on 32 vCPUs (AMD EPYC, Intel Xeon).", "single points on a molecule, up to r²SCAN+rVV10, in VASP (68 atoms): 392 s on 32 vCPUs (Intel Xeon).", "single points on a molecule, up to PBE0, in VASP (68 atoms): 316 s on 32 vCPUs (AMD EPYC)."]}